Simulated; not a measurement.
{"formula": "BiMo2S2", "space_group": "P2_1/m", "property": "plasma frequency and Fermi velocity", "method": {"name": "r²SCAN", "program": "The DFT code and BoltzTraP2 26.3.1", "known_error": "In our tests on 28 metals, its plasma frequencies missed the measured ones by 13% in the median and were mostly too high, most of all in the magnets Fe and FeSn, at 1.7 and 2.6 times the measured."}, "notes": ["BoltzTraP2 interpolated the bands from 270 irreducible k-points. The sums over the Fermi surface are at 300 K, without spin–orbit coupling. The plasma frequency is Drude's, unscreened. All electrons are taken to have one mean free path λ, which isn't calculated. Correlations that make electrons heavier are left out."], "values": {"plasma_frequency_eV": 2.66, "rms_fermi_velocity_1e5_m_per_s": 3.68, "resistivity_times_mean_free_path_1e-16_ohm_m2": 28.3, "lowest_plasma_frequency_eV": 1.24, "highest_plasma_frequency_eV": 4.05, "resistivity_times_mean_free_path_along_best_axis_1e-16_ohm_m2": 13.3, "resistivity_times_mean_free_path_along_worst_axis_1e-16_ohm_m2": 85.6}, "structure": {"cell": {"a": 6.658, "b": 3.238, "c": 9.88, "beta": 108.23}, "sites": [["Bi", "2e", 0.0153, 0.25, 0.1679], ["Mo", "2e", 0.1011, 0.25, 0.6101], ["Mo", "2e", 0.3461, 0.25, 0.0213], ["S", "2e", 0.4592, 0.25, 0.8173], ["S", "2e", 0.7345, 0.25, 0.4943]], "relaxed_in": "r²SCAN", "starting_structure": "a calculated one from the Alexandria database"}, "ground_state": {"method": "r²SCAN", "program": "dft", "energy_above_hull_meV_per_atom": 73, "magnetic_order": "none"}, "notes_on_the_results": {"notes": ["The plasma frequency is 4.05 eV along b, 1.80 at 15° from the normal to the ab plane and 1.24 at 15° from a, with a root mean square of 2.66. On their own k-mesh, these sums have 0.40 states per eV and atom at the Fermi level.", "The resistivity times λ is 13.3 × 10⁻¹⁶ Ω m² along b, 53.2 at 13° from [101] and 85.6 at 10° from [10−1], with a harmonic mean of 28.3."]}, "run_times": {"this_property": ["r²SCAN single point with band energies, 3 runs (10 atoms, 216 k-points): from 10 s (bands at 104 k-points) to 43 s (bands at 320 k-points) on 16 vCPUs (Intel Xeon), summing to 83 s.", "BoltzTraP2, band interpolation and Boltzmann transport, 2 runs (10 atoms, 4 bands): 2 s (270 irreducible k-points) and 3 s (104 irreducible k-points) on 4 vCPUs (Intel Xeon).", "Together these used 22 vCPU-minutes."]}}